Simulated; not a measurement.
{"material": "amorphous Si₃N₄", "defect": "interstitial H", "method": "These results are calculated by density functional theory, in the hybrid HSE06 unless a key names another functional. The film is modelled by 6 periodic cells, with no surface, which were chosen from 32 for a low energy, a wide gap and few dangling bonds. First learned NEP potentials quenched them from the melt at about 20 K/ps and a chosen density, with springs against gas molecules, and the learned PET-MAD-S 1.6 annealed those. r²SCAN then aged each by keeping whichever of over 100 local disturbances lowered it, and r²SCAN+rVV10 relaxed it to zero stress. Plain r²SCAN then relaxed its atoms once more. Each site is a random hollow of a cell. The film only relaxes about the defect, and isn't melted or annealed with it, so an impurity that was there during growth may be bonded otherwise. The search can move the defect by a bond or more, and to another place at each charge. Our plane-wave PAW DFT code relaxed each charge at fixed volume and spin, first in r²SCAN (500 eV) from distorted starts and from the neighbouring charges' structures, and then in HSE06 (450 eV) from the best of those, at Γ. Spin–orbit coupling and zero-point motion are left out. Charged cells have Kumagai and Oba's correction, and vertical levels that of Gake et al., both in our own code, with the film's dielectric constants from perturbation theory in r²SCAN, at Γ in one to three of its cells.", "known_error": "In our tests, mostly on vacancies, H and main-group guests in oxides and nitrides, a site's thermodynamic level in HSE06 moved by 0.05 eV in VASP at the same structures (root mean square), by 0.2 in a cell four times as large, and by 0.2 with 60% more starts, which moved a mean of six sites by 0.1. Most hardly moved, and a few by 1 eV or more. Those starts moved HSE06's vertical levels by 0.4 eV, and formation energies in both HSE06 and r²SCAN by 0.2, apart from two sites in Si₃N₄. Where we compared them, HSE06's gaps of such cells lay from about 1.5 eV under measured ones (SiO₂ and AlN) to about 1 over (Nb₂O₅), so whether a level near an edge is in a real film's gap isn't settled.", "check_against_measurements": "We found no measured level of an identified defect in an amorphous nitride. In HSE06, eleven vertical levels in amorphous oxides were 0.9 eV from measured absorption, photoemission and detrapping energies (root mean square), which misses our bar of 0.6, though an absorption also has the attraction that these leave out. The error in a change was 1.2 eV, against 2.1 for predicting none. HSE06's thermodynamic levels in two silicate glasses failed against redox potentials in melts: under 80% of pairs were in order, and changes were worse than predicting none. A melt compensates each charge and these cells don't, and the errors follow the defect's charge, by about 1 eV for each unit.", "definitions": "A level is the Fermi level at which two relaxed charges are equal in energy, whatever barrier lies between them. A vertical level keeps the atoms of its first charge, and has no attraction between electron and hole. Each method's edges are its own highest filled and lowest empty levels of the same cell with nothing added. They can be tail states, and they and the film's own traps can lie on the miscoordinated atoms that a fast quench leaves. U is the level at which a charge gains an electron less that at which it loses one. It is given only at sites where every carrier is on or beside the defect, so its mean needn't be the difference of the mean levels. A carrier counts as spread if under about half of it lies in a sphere of 15 atoms' volume. So small a cell can't hold a shallow, hydrogen-like state. A state with no unpaired electron is spin-restricted. Each method has its own state of each charge, which is the lowest that it found, except that one with a spread carrier has to be 0.7 eV lower to count, and one with a carrier trapped elsewhere 0.5 eV. Charges that weren't tried can be lower, as the film itself can trap further carriers. A bond is any contact within 0.45 Å of the covalent radii's sum that no third atom bridges at over 80°. Formation energies have the Fermi level at the method's own valence edge, and exchange atoms with H₂ molecules. They leave out what the glass itself gained, where undoing the defect shows a gain. An atom's spin or share is that in its Voronoi cell.", "charges_tried": ["+1", "0", "−1"], "site": "9 of 12", "place_angstrom": [10.17, 6.27, 0.1], "the_host_cells_atoms_by_number_of_bonds_in_r2scan": {"N": {"2": 2, "3": 58, "4": 4}, "Si": {"4": 46, "5": 2}}, "structure_before_relaxing_made_from_the_r2scan_host": {"lattice_angstrom": [[10.363, -0.041, -0.136], [-0.044, 10.863, -0.003], [-0.137, -0.004, 10.615]], "positions_angstrom": {"N1": [3.04, 2.51, 8.43], "N2": [-0.09, 9.05, 1.24], "N3": [1.96, 9.87, 6.26], "N4": [-0.07, 11.38, 4.75], "N5": [0.28, 3.41, 8.57], "N6": [6.81, 1.57, 6.49], "N7": [0.49, 6.35, 8.91], "N8": [5.92, 7.85, 3.99], "N9": [4.31, 0.57, 6.84], "N10": [3.05, 3.86, 4.14], "N11": [4.93, 1.54, 4.39], "N12": [10.06, 4.34, 0.41], "N13": [9.51, 6.53, 1.94], "N14": [2.11, 1.58, 4.83], "N15": [7.26, 5.48, 0.38], "N16": [8.99, 7.84, 4.51], "N17": [4.69, 0.67, 9.92], "N18": [4.78, 9.0, 10.05], "N19": [0.64, 0.8, 7.42], "N20": [9.69, 5.72, 6.24], "N21": [2.15, 7.24, 5.91], "N22": [6.83, 2.34, 9.8], "N23": [4.6, 6.34, 0.4], "N24": [0.63, 3.12, 2.92], "N25": [9.13, 1.8, 0.97], "N26": [2.05, 4.66, 6.71], "N27": [8.69, 7.51, 9.84], "N28": [7.23, 5.23, 6.66], "N29": [8.1, 3.93, 2.38], "N30": [4.66, 8.51, 6.81], "N31": [4.69, 3.41, 6.43], "N32": [3.4, 6.92, 8.5], "N33": [0.88, 5.75, 4.14], "N34": [4.54, 5.79, 5.53], "N35": [4.69, 3.61, 0.44], "N36": [1.81, 2.39, 0.62], "N37": [10.05, 8.76, 7.19], "N38": [7.55, 8.2, 1.79], "N39": [2.55, 10.18, 0.77], "N40": [6.65, 3.65, 4.76], "N41": [8.69, -0.62, 2.88], "N42": [6.31, 1.79, 1.8], "N43": [3.6, 1.41, 2.37], "N44": [8.1, 1.71, 3.92], "N45": [7.56, 7.81, 6.54], "N46": [8.73, 0.95, 8.56], "N47": [0.87, 8.62, 3.64], "N48": [9.04, 2.95, 6.47], "N49": [3.75, 7.38, 2.89], "N50": [0.96, 0.48, 2.42], "N51": [7.62, 5.99, 4.08], "N52": [3.59, 9.48, 4.52], "N53": [2.67, 10.45, 8.66], "N54": [5.63, 10.14, 2.57], "N55": [8.56, 5.0, 8.76], "N56": [6.17, 7.05, 8.76], "N57": [2.23, 7.42, 0.35], "N58": [7.39, 10.55, 0.2], "N59": [5.56, 5.2, 2.7], "N60": [2.22, 4.71, 9.71], "N61": [8.18, 10.38, 5.86], "N62": [0.71, 9.08, 9.41], "N63": [2.53, 4.99, 1.76], "N64": [6.62, 9.94, 8.14], "Si65": [9.86, 1.98, 7.73], "Si66": [3.51, 10.14, 10.1], "Si67": [7.54, 6.21, 9.46], "Si68": [3.42, 2.16, 3.93], "Si69": [7.61, 0.29, 7.33], "Si70": [-0.07, 7.1, 3.56], "Si71": [3.61, 1.02, 8.36], "Si72": [1.25, 0.56, 5.87], "Si73": [4.93, 6.43, 3.76], "Si74": [6.28, 8.32, 7.52], "Si75": [5.98, 10.22, 9.72], "Si76": [1.0, 5.84, 5.91], "Si77": [5.22, 0.94, 2.8], "Si78": [3.81, 9.92, 6.21], "Si79": [7.52, 7.58, 3.44], "Si80": [2.05, 8.69, 4.9], "Si81": [8.7, 0.21, 4.36], "Si82": [7.75, 2.52, 5.39], "Si83": [1.98, 3.71, 8.28], "Si84": [2.07, 6.41, 9.5], "Si85": [8.74, 4.54, 7.14], "Si86": [10.15, 4.77, 9.37], "Si87": [2.92, 3.82, 0.46], "Si88": [9.01, 7.86, 0.9], "Si89": [2.27, 0.89, 1.43], "Si90": [0.0, 9.91, 2.71], "Si91": [6.99, 4.6, 3.44], "Si92": [5.61, 5.08, 0.93], "Si93": [0.8, 1.6, 3.7], "Si94": [5.21, 1.77, 6.05], "Si95": [1.71, 4.5, 3.22], "Si96": [7.26, 9.9, 1.81], "Si97": [1.07, 9.98, 7.97], "Si98": [3.63, 7.11, 6.8], "Si99": [0.2, 2.86, 1.2], "Si100": [5.88, 4.57, 6.0], "Si101": [3.42, 4.32, 5.73], "Si102": [7.94, 2.22, 2.23], "Si103": [5.66, 2.2, 0.15], "Si104": [3.22, 6.58, 1.46], "Si105": [8.75, 5.05, 1.27], "Si106": [8.83, 8.81, 6.04], "Si107": [4.71, 7.31, 9.63], "Si108": [1.38, 8.93, 0.37], "Si109": [10.0, 7.84, 8.69], "Si110": [8.15, 6.4, 5.68], "Si111": [8.03, 1.26, 10.16], "Si112": [4.7, 8.87, 3.36], "H113": [10.17, 6.27, 0.1]}}, "gap_in_hse06_ev": 4.19, "gap_in_r2scan_ev": 3.3, "levels": [{"charges": "+1/0", "above_valence_edge_in_hse06_ev": 2.76, "below_conduction_edge_in_hse06_ev": 1.43, "above_valence_edge_in_r2scan_ev": 2.09, "notes_on_hse06": ["Here a carrier lies mainly on the film's atoms beyond the defect's first neighbours at charge 0, in a trap that the film has anyway or that the defect made."]}, {"charges": "0/−1", "above_valence_edge_in_hse06_ev": 3.27, "below_conduction_edge_in_hse06_ev": 0.91, "above_valence_edge_in_r2scan_ev": 2.7, "notes_on_hse06": ["Here a carrier lies mainly on the film's atoms beyond the defect's first neighbours at charge 0 and −1, in a trap that the film has anyway or that the defect made."]}], "states_in_hse06": [{"charge": "+1", "unpaired_electrons": 0, "carriers": "on or beside the defect", "lowest_of_the_charges_tried_at_fermi_levels": "below 2.76 eV", "formation_energy_in_hse06_ev": -2.98, "formation_energy_in_r2scan_ev": -2.19, "correction_included_in_hse06_ev": 0.18, "bonds_of_the_added_H": "N at 1.01 Å", "unpaired_electrons_tried_in_either_method": [0], "starts": {"HSE06": 1, "r²SCAN": 22}, "largest_force_ev_per_angstrom": 0.015, "relaxed_positions_of_atoms_that_moved_over_0.15_angstrom": {"N12": [9.83, 4.13, 0.27], "N13": [9.84, 6.67, 1.94], "N15": [7.03, 5.32, 0.13], "N22": [7.06, 2.57, 10.2], "N25": [9.17, 1.66, 1.06], "N29": [7.87, 3.75, 2.08], "N42": [6.27, 1.6, 1.8], "N51": [7.79, 5.91, 3.94], "Si91": [7.03, 4.57, 3.28], "Si102": [7.88, 2.07, 2.28], "Si105": [8.06, 3.95, 0.34], "Si111": [8.13, 1.16, 10.25], "H113": [9.66, 5.68, 1.83]}}, {"charge": "0", "unpaired_electrons": 1, "carriers": "some trapped elsewhere in the film", "lowest_of_the_charges_tried_at_fermi_levels": "above 2.76 eV and below 3.27 eV", "formation_energy_in_hse06_ev": -0.22, "formation_energy_in_r2scan_ev": -0.1, "bonds_of_the_added_H": "N at 1.01 Å", "atoms_with_most_spin": [{"atom": "Si98", "spin": 0.55, "from_the_added_atom_angstrom": 6.7, "bonds": "N at 1.72, N at 1.78, N at 1.78 Å"}, {"atom": "N34", "spin": 0.11, "from_the_added_atom_angstrom": 6.0, "bonds": "Si at 1.71, Si at 1.74, Si at 1.78 Å"}], "unpaired_electrons_tried_in_either_method": [1], "starts": {"HSE06": 2, "r²SCAN": 24}, "largest_force_ev_per_angstrom": 0.007, "relaxed_positions_of_atoms_that_moved_over_0.15_angstrom": {"N12": [9.82, 4.13, 0.24], "N13": [9.82, 6.68, 1.94], "N15": [7.02, 5.32, 0.08], "N17": [4.81, 0.76, 9.85], "N22": [7.07, 2.57, 10.18], "N25": [9.18, 1.65, 1.04], "N29": [7.92, 3.74, 2.05], "N32": [3.22, 7.22, 8.7], "N34": [4.71, 5.62, 5.18], "N40": [6.74, 3.63, 4.58], "N42": [6.27, 1.62, 1.79], "N51": [7.81, 5.92, 3.91], "N57": [2.1, 7.43, 0.49], "N59": [5.63, 5.22, 2.55], "Si84": [1.99, 6.48, 9.62], "Si91": [7.06, 4.57, 3.23], "Si92": [5.49, 5.09, 0.84], "Si98": [3.55, 7.12, 7.01], "Si100": [5.94, 4.55, 5.79], "Si102": [7.9, 2.07, 2.26], "Si105": [8.06, 3.96, 0.31], "Si111": [8.14, 1.17, 10.24], "H113": [9.64, 5.69, 1.84]}}, {"charge": "−1", "unpaired_electrons": 0, "carriers": "some trapped elsewhere in the film", "lowest_of_the_charges_tried_at_fermi_levels": "above 3.27 eV", "formation_energy_in_hse06_ev": 3.05, "formation_energy_in_r2scan_ev": 2.6, "correction_included_in_hse06_ev": 0.49, "bonds_of_the_added_H": "N at 1.01 Å", "shortest_new_or_shortened_unbridged_contacts_between_the_films_cations": ["Si98–Si101 at 2.50 Å"], "trapped_pairs": [{"what": "a pair of electrons", "mainly_on": [{"atom": "Si98", "share": 0.31, "from_the_added_atom_angstrom": 6.7, "bonds": "N at 1.75, N at 1.82, N at 1.86, Si at 2.50 Å"}, {"atom": "N34", "share": 0.16, "from_the_added_atom_angstrom": 5.8, "bonds": "Si at 1.66, Si at 1.69, Si at 1.82 Å"}, {"atom": "Si101", "share": 0.11, "from_the_added_atom_angstrom": 5.9, "bonds": "N at 1.78, N at 1.81, N at 1.82, N at 1.86, Si at 2.50 Å"}, {"atom": "N26", "share": 0.11, "from_the_added_atom_angstrom": 5.5, "bonds": "Si at 1.73, Si at 1.76, Si at 1.81 Å"}]}], "unpaired_electrons_tried_in_either_method": [0], "starts": {"HSE06": 1, "r²SCAN": 15}, "largest_force_ev_per_angstrom": 0.029, "relaxed_positions_of_atoms_that_moved_over_0.15_angstrom": {"N8": [6.03, 7.83, 3.88], "N12": [9.84, 4.15, 0.26], "N13": [9.81, 6.71, 1.92], "N15": [7.03, 5.31, 0.05], "N17": [4.82, 0.76, 9.85], "N22": [7.08, 2.57, 10.18], "N25": [9.19, 1.65, 1.03], "N28": [7.28, 5.18, 6.53], "N29": [7.96, 3.75, 2.04], "N32": [3.21, 7.2, 8.68], "N34": [4.88, 5.63, 5.04], "N40": [6.79, 3.62, 4.55], "N51": [7.81, 5.94, 3.89], "N57": [2.11, 7.44, 0.48], "N59": [5.68, 5.23, 2.47], "Si73": [5.08, 6.39, 3.58], "Si91": [7.08, 4.58, 3.2], "Si92": [5.49, 5.09, 0.79], "Si98": [3.54, 6.92, 6.98], "Si100": [5.98, 4.54, 5.73], "Si101": [3.57, 4.68, 5.86], "Si102": [7.9, 2.07, 2.25], "Si105": [8.07, 3.96, 0.29], "Si111": [8.14, 1.17, 10.23], "H113": [9.67, 5.72, 1.8]}}]}